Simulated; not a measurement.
{"formula": "Ti3Ni3Rh", "space_group": "P6_3/m", "property": "optical response and colour of a metal", "method": {"name": "r²SCAN", "program": "dft", "known_error": "In our tests on 21 metals, its reflectance near 633 nm missed the measured one by 4 percentage points in the median, but by 19 to 28 in copper, TiN and AuAl₂, and in an earlier test by 38 in VN."}, "notes": ["The spectrum is that of independent particles, without local fields or spin–orbit coupling. The free electrons' damping isn't calculated, but taken as 0.1 eV. The transitions between bands are smeared by 0.1 eV, and their lifetimes, which would smooth peaks and dips, are left out.", "A reflectance is a flat surface's at normal incidence, and the colour is that of its mirror reflection in daylight. They and ε are means over polarisations. The film is free-standing and has that mean ε, and the sunlight is AM1.5G. The sphere is far smaller than the wavelength, and a value for a range is a mean over photon energy.", "The lowest plasmon is taken as the first energy at which ε₁ rises through zero with an ε₂ under 2, or under 5 if that zero is sharp. The strongest peak of energy loss can lie far higher. Over 8 eV ε₁ often grazes zero, so the plasmon can be many eV wide, and another zero could have counted. Its energy hasn't been tested against measurement."], "values": {"unscreened_plasma_energy_of_free_electrons_eV": 2.43, "least_unscreened_plasma_energy_over_polarisations_eV": 2.06, "polarisation_of_plasmon_and_onset": "along c", "lowest_plasmon_eV": 11.53, "interband_onset_eV": null, "reflectance_percent": {"450 nm": 58, "550 nm": 56, "633 nm": 57, "650 nm": 57}, "permittivity_at_633_nm": {"ε1": 9.0, "ε2": 31}, "interband_ε2": {"0.5 eV": 57, "0.75 eV": 42, "1 eV": 33, "1.25 eV": 32, "1.5 eV": 31, "2 eV": 30, "3 eV": 24, "5 eV": 10}, "colour_CIELAB": {"L*": 80, "a*": -1, "b*": -1, "C*": 2}, "sunlight_absorbed_by_an_opaque_piece_percent": 42, "daylight_through_a_10_nm_film_percent": 14, "width_of_hyperbolic_range_eV": 0.0, "absorption_of_a_small_sphere_in_water_um2_per_um3": {"400 to 700 nm": 9.0, "700 to 1350 nm": 3.5}, "mean_interband_ε2_from_800_to_2500_nm": 38}, "structure": {"cell": {"a": 7.08, "c": 4.285}, "sites": [["Ti", "6h", 0.4329, 0.0921, 0.25], ["Ni", "6h", 0.0445, 0.8224, 0.25], ["Rh", "2c", "1/3", "2/3", 0.25]], "relaxed_in": "r²SCAN", "starting_structure": "a calculated one from the Alexandria database"}, "ground_state": {"method": "r²SCAN", "program": "dft", "energy_above_hull_meV_per_atom": 90, "magnetic_order": "none"}, "notes_on_the_results": {"notes": ["The free electrons' plasma energy is 2.43 eV (2.1 across c and 3.0 along c). The plasmon is given for light polarised along c, where the crystal conducts best. That polarisation's ε₁ first rises through zero at 0.44 eV, but with an ε₂ of 63 that is too damped to count as a plasmon. The lowest zero that is sharp, or has little loss, is the plasmon at 11.53 eV.", "For light polarised along c, the ε₂ of the transitions between bands is already over 1 at 0.3 eV, the lowest energy that is looked at, so no onset is given. A clear window, in which it stays under 1 just above the plasmon, is looked for only where the plasmon lies under 5 eV.", "At 633 nm, depending on the polarisation, it reflects 59% across c and 52% along c, a contrast of 6 points by the unrounded values.", "The absorption of a small sphere of it in water has no strong, clear peak between 0.5 and 5 eV, but rises to 47 μm² per μm³ by 5 eV. The sphere's plasmon needs ε₁ near −3.5 and a small ε₂.", "From 2.93 eV to 3.79 eV, ε₁ is negative for one polarisation and positive for another, and that is the widest of several such stretches. But to count as hyperbolic it has to be larger in size than ε₂ in both, and no such range is 0.05 eV wide. Within that stretch it comes nearest at 3.52 eV, where ε is −6.3 + 18i across c and 4.0 + 18i along c."]}, "run_times": {"this_property": ["r²SCAN single point with independent-particle optics (14 atoms, 360 k-points, 239 bands, k·p interpolation between the k-points): 5.0 min on 4 vCPUs (Intel Xeon)."]}}